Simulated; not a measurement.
{"formula": "CuMnCr2O6", "space_group": "P1", "property": "electric field gradients and quadrupole couplings", "method": {"name": "r²SCAN+U (U = 3 eV on Cu, 1.7 eV on Mn and 1 eV on Cr)", "program": "dft", "known_error": "In our tests on 74 crystals, none a known magnet or with a U, 83 quadrupole couplings lay typically 10% from the measured ones, but small ones can be far off, and in four salts with nearly degenerate d orbitals Fe's Mössbauer splittings were mostly 1.6 to 3 times too large."}, "notes": ["The gradients are for atoms at rest. Vzz is the tensor's principal value of largest size. A coupling is the size of eQVzz/h, for the isotope's tabulated quadrupole moment Q (Stone, IAEA, INDC(NDS)-0833, 2021). A site's number counts its element's sites in the structure's order.", "The gradients are those of the magnetic state, whose order, uneven filling of the orbitals or slight distortion can give a site a gradient or an asymmetry that the structure's symmetry forbids. Where it makes a site's atoms differ, the largest is given. An NQR line leaves out the hyperfine field of that order, which would split it.", "The remaining notes are on the crystal's structure and ground state.", "In our tests on ten oxides and oxychlorides of divalent Cu, the gap in r²SCAN with a U missed measured ones by 0.4 eV on average, and was from 1.0 too narrow to 0.4 too wide.", "r²SCAN+U can choose the wrong magnetic order, or give one to a crystal that really has none.", "Where Cu is beyond divalent, the gap and the moments can be false: r²SCAN with a U gave both to LaCuO₃, whose films are paramagnetic metals (Wang et al., arXiv:2504.07369, 2025).", "With a U, an order of the d orbitals can distort a crystal far more than it really does."], "caution": "Some of these results are doubtful; see the notes after them.", "structure": {"cell": {"a": 4.926, "b": 4.991, "c": 5.307, "alpha": 91.51, "beta": 116.51, "gamma": 119.19}, "sites": [["Cu", "1a", 0, 0, 0], ["Mn", "1a", 0.973, 0.4879, 0.4631], ["Cr", "1a", 0.5799, 0.2958, 0.8715], ["Cr", "1a", 0.5915, 0.7998, 0.3891], ["O", "1a", 0.0851, 0.6755, 0.1823], ["O", "1a", 0.085, 0.8863, 0.6733], ["O", "1a", 0.4496, 0.5748, 0.6611], ["O", "1a", 0.5033, 0.4122, 0.1842], ["O", "1a", 0.7744, 0.2108, 0.6549], ["O", "1a", 0.775, 0.0923, 0.1768]], "relaxed_in": "r²SCAN+U (U = 3 eV on Cu, 1.7 eV on Mn and 1 eV on Cr)", "starting_structure": "a calculated one from the Alexandria database"}, "values": {"sites": {"Cu": {"Vzz_1e21_V_per_m2": 24.2, "asymmetry": 0.18, "Vzz_axis": "towards a neighbouring O", "isotope": "63Cu", "quadrupole_coupling_size_MHz": 129, "highest_NQR_line_MHz": 64.8}, "Mn": {"Vzz_1e21_V_per_m2": 2.46, "asymmetry": 0.37, "isotope": "55Mn", "quadrupole_coupling_size_MHz": 19.7, "highest_NQR_line_MHz": 5.75}, "Cr1": {"Vzz_1e21_V_per_m2": -2.29, "asymmetry": 0.33, "isotope": "53Cr", "quadrupole_coupling_size_MHz": 8.32, "highest_NQR_line_MHz": 4.24}, "Cr2": {"Vzz_1e21_V_per_m2": -1.96, "asymmetry": 0.81, "isotope": "53Cr", "quadrupole_coupling_size_MHz": 7.11, "highest_NQR_line_MHz": 3.93}, "O1": {"Vzz_1e21_V_per_m2": -5.76, "asymmetry": 0.48, "isotope": "17O", "quadrupole_coupling_size_MHz": 3.57, "highest_NQR_line_MHz": 1.03}, "O2": {"Vzz_1e21_V_per_m2": 4.76, "asymmetry": 0.9, "isotope": "17O", "quadrupole_coupling_size_MHz": 2.95, "highest_NQR_line_MHz": 0.792}, "O3": {"Vzz_1e21_V_per_m2": -6.37, "asymmetry": 0.62, "isotope": "17O", "quadrupole_coupling_size_MHz": 3.94, "highest_NQR_line_MHz": 1.11}, "O4": {"Vzz_1e21_V_per_m2": -5.49, "asymmetry": 0.64, "isotope": "17O", "quadrupole_coupling_size_MHz": 3.4, "highest_NQR_line_MHz": 0.954}, "O5": {"Vzz_1e21_V_per_m2": -6.31, "asymmetry": 0.7, "isotope": "17O", "quadrupole_coupling_size_MHz": 3.9, "highest_NQR_line_MHz": 1.09}, "O6": {"Vzz_1e21_V_per_m2": 4.35, "asymmetry": 0.9, "isotope": "17O", "quadrupole_coupling_size_MHz": 2.69, "highest_NQR_line_MHz": 0.724}}}, "ground_state": {"method": "r²SCAN+U", "program": "dft", "energy_above_hull_meV_per_atom": 19, "magnetic_order": "ferrimagnetic"}, "notes_on_the_results": {"notes": ["By Löwdin's projections, Cu's d orbitals hold 9.28 electrons, and dxy + dx²−y² − (dxz + dyz)/2 − dz² is +0.62, with z along the axis of Vzz. These counts move charge from anions to cations, so they compare only between sites with like neighbours, and to about 0.03 electron. A positive imbalance makes Vzz more positive, but uneven p orbitals, which aren't counted, often outweigh it.", "Where the asymmetry is near 1, Vzz's sign and axis say little.", "The remaining notes are on the crystal's structure and ground state.", "The crystal's relaxation began in space group R3 with 10 atoms in the primitive cell, and didn't keep that symmetry.", "The electrons with a U may settle in several states, and this is the lowest that a search found in this cell."]}, "run_times": {"this_property": ["r²SCAN+U single point with electric field gradients (10 atoms, 448 k-points, spin-polarised): 74 s on 16 vCPUs (AMD EPYC).", "r²SCAN+U single point (10 atoms, 448 k-points, spin-polarised): 1.7 min on 16 vCPUs (AMD EPYC).", "Together these used 47 vCPU-minutes."]}}